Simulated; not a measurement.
{"formula": "LiMgInMo3O12", "space_group": "P-1", "property": "relaxed structure and formation energy", "method": {"name": "r²SCAN", "program": "dft", "known_error": "On oxides and halides in our tests, it missed measured formation enthalpies by 0.07 eV per atom and volumes by 1% on average. Its competing phases and elements may have used any of our builds. Put on one zero, their energies agreed within 0.13 meV per atom in nine of ten, but about one magnetic run in fifty ended in another state."}, "notes": ["A learned potential took the relaxation's first steps, and DFT finished it. No distortion of lower symmetry was looked for, except any that an order of spins or orbitals brings, so the crystal may be unstable against one.", "The hull is built from a list of measured and predicted phases of these elements, in the same method. Most of those were relaxed by a learned potential and then loosely by DFT, which in a few left the potential's cell as it was.", "In our tests the cohesive energies of 22 transition metals missed by 0.4 eV per atom on average, and a compound carries its elements' errors in proportion.", "A label such as Mo1 counts that element's sites, in the structure's order.", "Our list of phases has no other structure of this formula, so none was compared.", "In a wide-gap oxide of Ti, V, Nb, Ta, Mo or W, the gap in r²SCAN is typically 0 to 15% below the measured edge of absorption, by our tests."], "structure": {"cell": {"a": 6.988, "b": 8.45, "c": 9.759, "alpha": 96.18, "beta": 106.52, "gamma": 101.67}, "sites": [["Li", "2i", 0.0411, 0.1075, 0.3004], ["Mg", "2i", 0.4609, 0.3058, 0.5061], ["In", "2i", 0.2459, 0.6979, 0.9045], ["Mo", "2i", 0.017, 0.2995, 0.617], ["Mo", "2i", 0.3018, 0.3973, 0.1659], ["Mo", "2i", 0.4943, 0.0072, 0.2486], ["O", "2i", 0.002, 0.1244, 0.695], ["O", "2i", 0.0582, 0.2667, 0.1469], ["O", "2i", 0.1492, 0.2804, 0.4863], ["O", "2i", 0.1506, 0.4762, 0.7565], ["O", "2i", 0.2353, 0.6873, 0.4689], ["O", "2i", 0.2492, 0.5629, 0.0814], ["O", "2i", 0.267, 0.8755, 0.7614], ["O", "2i", 0.3393, 0.9051, 0.074], ["O", "2i", 0.3623, 0.1406, 0.3163], ["O", "2i", 0.4397, 0.2971, 0.0734], ["O", "2i", 0.4448, 0.4752, 0.351], ["O", "2i", 0.4568, 0.136, 0.6398]], "relaxed_in": "r²SCAN", "before_relaxation": {"source": "a calculated one from the Materials Project", "space_group": "P-1", "cell": {"a": 7.1, "b": 8.617, "c": 9.931, "alpha": 96.51, "beta": 106.47, "gamma": 101.75}, "sites": [["Li", "2i", 0.0378, 0.1053, 0.2973], ["Mg", "2i", 0.4592, 0.3031, 0.5076], ["In", "2i", 0.2468, 0.6981, 0.9047], ["Mo", "2i", 0.0174, 0.2984, 0.6198], ["Mo", "2i", 0.3015, 0.3977, 0.1655], ["Mo", "2i", 0.4946, 0.0071, 0.2486], ["O", "2i", 0.0108, 0.1286, 0.7035], ["O", "2i", 0.0568, 0.2669, 0.1452], ["O", "2i", 0.1478, 0.276, 0.4879], ["O", "2i", 0.1497, 0.4797, 0.7548], ["O", "2i", 0.2384, 0.6958, 0.4654], ["O", "2i", 0.2527, 0.5622, 0.08], ["O", "2i", 0.2676, 0.8745, 0.7629], ["O", "2i", 0.3374, 0.9034, 0.0743], ["O", "2i", 0.3609, 0.1378, 0.3183], ["O", "2i", 0.4397, 0.2955, 0.0747], ["O", "2i", 0.4422, 0.4754, 0.3517], ["O", "2i", 0.4526, 0.1349, 0.6409]]}}, "values": {"formation_energy_eV_per_atom": -2.255, "energy_above_hull_meV_per_atom": 0, "cohesive_energy_eV_per_atom": 5.4, "band_gap_eV": 3.73, "gap_is_direct": true, "least_direct_gap_eV": 3.73, "density_g_per_cm3": 3.9, "volume_Å3_per_atom": 14.8, "magnetic_order": "none", "dimensions_of_bonding": 3, "is_polar": false, "nearest_neighbours_Å": {"Mo–O": 1.73, "Li–O": 1.93, "Mg–O": 2.04, "In–O": 2.1}, "neighbours": {"Li": "5 O at 1.93 to 2.16 Å", "Mg": "6 O at 2.04 to 2.19 Å [MgO₆ octahedron, angles 80 to 103°]", "In": "6 O at 2.10 to 2.17 Å [InO₆ octahedron, angles 80 to 101°]", "Mo1, Mo2 and Mo3": "4 O at 1.73 to 1.80 Å [MoO₄ tetrahedron, angles 106 to 112°]", "O1": "1 Mo at 1.73 Å and 1 Li at 1.93 Å", "O2 and O7": "1 Mo at 1.78 to 1.79 Å, 1 Li at 2.10 to 2.13 Å and 1 In at 2.13 to 2.17 Å", "O3 and O9": "1 Mo at 1.78 to 1.79 Å, 1 Li at 2.05 to 2.16 Å and 1 Mg at 2.04 to 2.10 Å", "O4, O6, O8 and O10": "1 Mo at 1.75 to 1.80 Å and 1 In at 2.10 to 2.17 Å (Mo–O–In 137 to 168°)", "O5 and O12": "1 Mo at 1.73 to 1.76 Å and 1 Mg at 2.04 to 2.06 Å", "O11": "1 Mo at 1.77 Å and 2 Mg at 2.06 and 2.19 Å"}, "shortest_distances_of_other_pairs_Å": {"Li–Mg": 3.06, "Mg–Mg": 3.24, "Li–In": 3.24, "Li–Mo": 3.36, "Mg–Mo": 3.41, "In–Mo": 3.5, "Mo–Mo": 3.88}, "lowest_mixture_of_other_formulas": [{"formula": "LiInMo2O8", "space_group": "C2/c", "share_of_atoms": 0.667, "formation_energy_eV_per_atom": -2.13, "structure_is_from": "the Materials Project"}, {"formula": "MgMoO4", "space_group": "C2/m", "share_of_atoms": 0.333, "formation_energy_eV_per_atom": -2.492, "structure_is_from": "the Materials Project"}], "energy_above_that_mixture_meV_per_atom": -5}, "notes_on_the_results": {"notes": ["Through its 5 O, Li shares edges with 1 Mg and 1 In, and corners with 5 Mo. Through its 6 O, Mg shares edges with 1 Li and 1 Mg, and corners with 6 Mo. Through its 6 O, In shares an edge with 1 Li, and corners with 6 Mo. Through its 4 O, Mo1 shares corners with 2 Li, 2 Mg and 1 In. Through its 4 O, Mo2 shares corners with 1 Li, 2 Mg and 3 In. Through its 4 O, Mo3 shares corners with 2 Li, 2 Mg and 2 In.", "The formation energy is relative to bcc Li, hcp Mg, tetragonal In, bcc Mo and O₂ molecules.", "The relaxed crystal is itself among the listed phases, one from the Materials Project, and the Materials Project or the COD lists a sample in its space group.", "No moments survive from a start with parallel spins.", "The band gap is direct, at the zone-boundary point k = (0, 0, 0.5). The valence bands are as high at Γ, to within 0.01 eV. Here k is in the reciprocal axes of the conventional cell."]}, "run_times": {"relaxation_and_ground_state": ["The learned potential PET-MAD, first guess at the structure, which DFT may not use (36 atoms): 18 s on 4 vCPUs (AMD EPYC).", "r²SCAN single point, 2 runs (36 atoms): 19 s (24 k-points, spin-polarised) and 23 s (90 k-points) on 16 vCPUs (AMD EPYC).", "r²SCAN relaxation (36 atoms, 24 k-points, 6 steps): 22 s on 16 vCPUs (AMD EPYC).", "r²SCAN single point with band energies, 2 runs (36 atoms, 24 k-points): 13 s (bands at 15 k-points) and 29 s (bands at 77 k-points) on 16 vCPUs (AMD EPYC).", "Together these used 29 vCPU-minutes."]}}